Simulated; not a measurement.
{"material": "amorphous Ga₀.₉Al₀.₁O₁.₅ on GaN", "family": "amorphous insulators on GaN and silicon carbide", "design": {"channel": "GaN", "host": "Ga", "guest": "Al", "share": 0.1, "nitrogen": 0}, "what": "one periodic stack of amorphous Ga₀.₉Al₀.₁O₁.₅ and GaN(0001), with two interfaces", "formula": "Al5Ga167H18N120O87", "method": "Quenched from the melt with the learned potential PET-MAD, and partly relaxed in r²SCAN with the channel's inner planes held. The barriers use this stack's line-up, HSE06 edges for the channel, and dielectric-dependent PBE0 edges for the vibrating glass. The channel is two mirrored halves, whose backs are capped with hydrogen and face each other across a gap.", "check_against_measurements": {"summary": "Barriers for holes were compared with 18 photoemission values from three groups, mostly of simple oxides on GaN. A change of insulator within one group's values was 0.63 eV off, against 1.03 eV for predicting no change, but among the metal oxides alone it was hardly better than predicting no change. Barriers for electrons failed the same check (1.6 eV off, no better than no change), and oxynitrides, the interface's own dipole and the other properties are unchecked.", "properties": {"barrier for holes": {"bar": "missed, with an error in a change of 0.63 eV, where 0.5 was allowed and predicting no change gives 1.03", "least_change_taken_as_resolved": "0.65 eV"}}, "failed": {"barrier for electrons": "an error in a change of 1.63 eV, against a bar of 0.50 and 1.60 for predicting no change"}}, "known_limit": "Against 12 measured cases on GaN and SiC, ten of this method's conduction edges were within about 0.8 eV, as often high as low. MgO's was about 3 eV too low, and that of an oxide of Al and Ti 1.5 eV too high. So a change in the barrier for electrons between insulators was no better than predicting none.", "caveats": ["By our own rule, a cell is partly crystallised if its cations' strongest Bragg peak is over half a perfect crystal's. Glassy ones have 0.15 to 0.4 of it, and some lie between.", "The hybrid's gaps of these glasses can miss those of real films by about 2 eV either way. Silica's is 9.9 eV against a measured 8.9 (Afanas'ev and Stesmans, 2000), and MgO's barriers on GaN are 2.3 eV for holes and 0.1 for electrons, against a measured 1.2 and 2.8 (Supardan and colleagues, 2019)."], "against_photoemission": "This very pair wasn't compared. In the check's Ga₂O₃ on GaN, the insulator's conduction edge over the channel's valence edge is 0.38 eV below one group's measured value, and the barrier for holes is within 0.1 eV of one group's measured value. This design may miss by another amount.", "quench_ps": 13.8, "partly_crystallised": false, "strongest_bragg_peak_of_the_cations": 0.169, "barriers_ev": {"electrons": 0.799, "holes": 0.973}, "r2scan_gap_at_one_k_point_ev": 1.992, "largest_force_left_ev_angstrom": 0.111, "structure_from_learned_potential": {"lattice_angstrom": [[9.567, 5.524, 0.0], [-9.567, 5.524, 0.0], [0.0, 0.0, 46.901]], "sites_fractional": [["Ga", 0.9943, 0.4935, 0.5981], ["Ga", 0.1654, 0.8302, 0.5972], ["Ga", 0.003, 0.999, 0.5969], ["Ga", 0.1674, 0.3317, 0.5973], ["Ga", 0.3319, 0.6617, 0.5977], ["Ga", 0.3297, 0.1605, 0.5958], ["Ga", 0.4999, 0.4937, 0.5952], ["Ga", 0.6703, 0.8281, 0.6001], ["Ga", 0.4966, 0.9923, 0.6009], ["Ga", 0.6658, 0.3303, 0.5979], ["Ga", 0.8345, 0.6599, 0.5963], ["Ga", 0.837, 0.1621, 0.6013], ["N", 0.1634, 0.6612, 0.5847], ["N", 0.3328, 0.9948, 0.5842], ["N", 0.1657, 0.166, 0.5832], ["N", 0.3332, 0.4974, 0.584], ["N", 0.503, 0.828, 0.5858], ["N", 0.4985, 0.3263, 0.5832], ["N", 0.6681, 0.6634, 0.5844], ["N", 0.8324, 0.9958, 0.5856], ["N", 0.6672, 0.1605, 0.5873], ["N", 0.8307, 0.4933, 0.5829], ["N", 0.9998, 0.8307, 0.5841], ["N", 0.999, 0.3286, 0.585], ["Ga", 0.1659, 0.6656, 0.543], ["Ga", 0.3338, 0.9992, 0.5428], ["Ga", 0.1665, 0.1669, 0.5422], ["Ga", 0.3328, 0.4998, 0.5424], ["Ga", 0.501, 0.833, 0.5437], ["Ga", 0.5003, 0.3323, 0.5421], ["Ga", 0.6673, 0.6673, 0.5427], ["Ga", 0.8327, 0.9997, 0.5435], ["Ga", 0.6669, 0.1654, 0.5443], ["Ga", 0.8329, 0.4988, 0.5422], ["Ga", 0.0003, 0.8332, 0.5425], ["Ga", 0.9992, 0.3322, 0.5433], ["N", 0.0, 0.5, 0.5292], ["N", 0.1667, 0.8333, 0.5292], ["N", 0.0, 0.0, 0.5292], ["N", 0.1667, 0.3333, 0.5292], ["N", 0.3333, 0.6667, 0.5292], ["N", 0.3333, 0.1667, 0.5292], ["N", 0.5, 0.5, 0.5292], ["N", 0.6667, 0.8333, 0.5292], ["N", 0.5, 0.0, 0.5292], ["N", 0.6667, 0.3333, 0.5292], ["N", 0.8333, 0.6667, 0.5292], ["N", 0.8333, 0.1667, 0.5292], ["Ga", 0.0, 0.5, 0.4875], ["Ga", 0.1667, 0.8333, 0.4875], ["Ga", 0.0, 0.0, 0.4875], ["Ga", 0.1667, 0.3333, 0.4875], ["Ga", 0.3333, 0.6667, 0.4875], ["Ga", 0.3333, 0.1667, 0.4875], ["Ga", 0.5, 0.5, 0.4875], ["Ga", 0.6667, 0.8333, 0.4875], ["Ga", 0.5, 0.0, 0.4875], ["Ga", 0.6667, 0.3333, 0.4875], ["Ga", 0.8333, 0.6667, 0.4875], ["Ga", 0.8333, 0.1667, 0.4875], ["N", 0.1667, 0.6667, 0.4738], ["N", 0.3333, 1.0, 0.4738], ["N", 0.1667, 0.1667, 0.4738], ["N", 0.3333, 0.5, 0.4738], ["N", 0.5, 0.8333, 0.4738], ["N", 0.5, 0.3333, 0.4738], ["N", 0.6667, 0.6667, 0.4738], ["N", 0.8333, 1.0, 0.4738], ["N", 0.6667, 0.1667, 0.4738], ["N", 0.8333, 0.5, 0.4738], ["N", 0.0, 0.8333, 0.4738], ["N", 1.0, 0.3333, 0.4738], ["Ga", 0.1667, 0.6667, 0.4321], ["Ga", 0.3333, 1.0, 0.4321], ["Ga", 0.1667, 0.1667, 0.4321], ["Ga", 0.3333, 0.5, 0.4321], ["Ga", 0.5, 0.8333, 0.4321], ["Ga", 0.5, 0.3333, 0.4321], ["Ga", 0.6667, 0.6667, 0.4321], ["Ga", 0.8333, 1.0, 0.4321], ["Ga", 0.6667, 0.1667, 0.4321], ["Ga", 0.8333, 0.5, 0.4321], ["Ga", 0.0, 0.8333, 0.4321], ["Ga", 1.0, 0.3333, 0.4321], ["N", 0.0, 0.5, 0.4185], ["N", 0.1667, 0.8333, 0.4185], ["N", 0.0, 0.0, 0.4185], ["N", 0.1667, 0.3333, 0.4185], ["N", 0.3333, 0.6667, 0.4185], ["N", 0.3333, 0.1667, 0.4185], ["N", 0.5, 0.5, 0.4185], ["N", 0.6667, 0.8333, 0.4185], ["N", 0.5, 0.0, 0.4185], ["N", 0.6667, 0.3333, 0.4185], ["N", 0.8333, 0.6667, 0.4185], ["N", 0.8333, 0.1667, 0.4185], ["Ga", 0.0, 0.5, 0.3767], ["Ga", 0.1667, 0.8333, 0.3767], ["Ga", 0.0, 0.0, 0.3767], ["Ga", 0.1667, 0.3333, 0.3767], ["Ga", 0.3333, 0.6667, 0.3767], ["Ga", 0.3333, 0.1667, 0.3767], ["Ga", 0.5, 0.5, 0.3767], ["Ga", 0.6667, 0.8333, 0.3767], ["Ga", 0.5, 0.0, 0.3767], ["Ga", 0.6667, 0.3333, 0.3767], ["Ga", 0.8333, 0.6667, 0.3767], ["Ga", 0.8333, 0.1667, 0.3767], ["N", 0.1667, 0.6667, 0.3631], ["N", 0.3333, 1.0, 0.3631], ["N", 0.1667, 0.1667, 0.3631], ["N", 0.3333, 0.5, 0.3631], ["N", 0.5, 0.8333, 0.3631], ["N", 0.5, 0.3333, 0.3631], ["N", 0.6667, 0.6667, 0.3631], ["N", 0.8333, 1.0, 0.3631], ["N", 0.6667, 0.1667, 0.3631], ["N", 0.8333, 0.5, 0.3631], ["N", 0.0, 0.8333, 0.3631], ["N", 1.0, 0.3333, 0.3631], ["H", 0.3333, 1.0, 0.3413], ["H", 0.1667, 0.1667, 0.3413], ["H", 0.3333, 0.5, 0.3413], ["H", 0.5, 0.8333, 0.3413], ["H", 0.6667, 0.6667, 0.3413], ["H", 0.6667, 0.1667, 0.3413], ["H", 0.8333, 0.5, 0.3413], ["H", 0.0, 0.8333, 0.3413], ["H", 1.0, 0.3333, 0.3413], ["Ga", 0.0003, 0.505, 0.9981], ["Ga", 0.1664, 0.8362, 0.9992], ["Ga", 0.0, 0.001, 0.0001], ["Ga", 0.1628, 0.3322, 0.9988], ["Ga", 0.3323, 0.6659, 0.0023], ["Ga", 0.3289, 0.163, 0.0004], ["Ga", 0.5005, 0.4978, 0.0005], ["Ga", 0.6675, 0.8284, 0.0004], ["Ga", 0.5002, 0.9947, 0.001], ["Ga", 0.6636, 0.329, 0.0011], ["Ga", 0.8353, 0.6667, 0.0007], ["Ga", 0.8353, 0.1669, 0.9997], ["N", 0.166, 0.6693, 0.0139], ["N", 0.3354, 0.9993, 0.0134], ["N", 0.1663, 0.1694, 0.0141], ["N", 0.3321, 0.4965, 0.013], ["N", 0.5015, 0.8298, 0.0144], ["N", 0.4973, 0.33, 0.0139], ["N", 0.6669, 0.663, 0.0141], ["N", 0.831, 0.9982, 0.0132], ["N", 0.6671, 0.1635, 0.0137], ["N", 0.8317, 0.4971, 0.013], ["N", 0.9989, 0.8343, 0.0142], ["N", 0.9987, 0.3367, 0.013], ["Ga", 0.1659, 0.6671, 0.0553], ["Ga", 0.3333, 0.9997, 0.0552], ["Ga", 0.1667, 0.1675, 0.0553], ["Ga", 0.3328, 0.4986, 0.0552], ["Ga", 0.5006, 0.833, 0.0558], ["Ga", 0.4994, 0.3327, 0.0554], ["Ga", 0.6669, 0.6662, 0.0556], ["Ga", 0.8333, 0.9999, 0.0551], ["Ga", 0.6672, 0.1662, 0.0554], ["Ga", 0.8338, 0.4997, 0.0551], ["Ga", 0.0002, 0.8338, 0.0554], ["Ga", 0.0001, 0.3343, 0.0548], ["N", 0.0, 0.5, 0.069], ["N", 0.1667, 0.8333, 0.069], ["N", 0.0, 0.0, 0.069], ["N", 0.1667, 0.3333, 0.069], ["N", 0.3333, 0.6667, 0.069], ["N", 0.3333, 0.1667, 0.069], ["N", 0.5, 0.5, 0.069], ["N", 0.6667, 0.8333, 0.069], ["N", 0.5, 0.0, 0.069], ["N", 0.6667, 0.3333, 0.069], ["N", 0.8333, 0.6667, 0.069], ["N", 0.8333, 0.1667, 0.069], ["Ga", 0.0, 0.5, 0.1108], ["Ga", 0.1667, 0.8333, 0.1108], ["Ga", 0.0, 0.0, 0.1108], ["Ga", 0.1667, 0.3333, 0.1108], ["Ga", 0.3333, 0.6667, 0.1108], ["Ga", 0.3333, 0.1667, 0.1108], ["Ga", 0.5, 0.5, 0.1108], ["Ga", 0.6667, 0.8333, 0.1108], ["Ga", 0.5, 0.0, 0.1108], ["Ga", 0.6667, 0.3333, 0.1108], ["Ga", 0.8333, 0.6667, 0.1108], ["Ga", 0.8333, 0.1667, 0.1108], ["N", 0.1667, 0.6667, 0.1244], ["N", 0.3333, 1.0, 0.1244], ["N", 0.1667, 0.1667, 0.1244], ["N", 0.3333, 0.5, 0.1244], ["N", 0.5, 0.8333, 0.1244], ["N", 0.5, 0.3333, 0.1244], ["N", 0.6667, 0.6667, 0.1244], ["N", 0.8333, 1.0, 0.1244], ["N", 0.6667, 0.1667, 0.1244], ["N", 0.8333, 0.5, 0.1244], ["N", 0.0, 0.8333, 0.1244], ["N", 1.0, 0.3333, 0.1244], ["Ga", 0.1667, 0.6667, 0.1661], ["Ga", 0.3333, 1.0, 0.1661], ["Ga", 0.1667, 0.1667, 0.1661], ["Ga", 0.3333, 0.5, 0.1661], ["Ga", 0.5, 0.8333, 0.1661], ["Ga", 0.5, 0.3333, 0.1661], ["Ga", 0.6667, 0.6667, 0.1661], ["Ga", 0.8333, 1.0, 0.1661], ["Ga", 0.6667, 0.1667, 0.1661], ["Ga", 0.8333, 0.5, 0.1661], ["Ga", 0.0, 0.8333, 0.1661], ["Ga", 1.0, 0.3333, 0.1661], ["N", 0.0, 0.5, 0.1798], ["N", 0.1667, 0.8333, 0.1798], ["N", 0.0, 0.0, 0.1798], ["N", 0.1667, 0.3333, 0.1798], ["N", 0.3333, 0.6667, 0.1798], ["N", 0.3333, 0.1667, 0.1798], ["N", 0.5, 0.5, 0.1798], ["N", 0.6667, 0.8333, 0.1798], ["N", 0.5, 0.0, 0.1798], ["N", 0.6667, 0.3333, 0.1798], ["N", 0.8333, 0.6667, 0.1798], ["N", 0.8333, 0.1667, 0.1798], ["Ga", 0.0, 0.5, 0.2215], ["Ga", 0.1667, 0.8333, 0.2215], ["Ga", 0.0, 0.0, 0.2215], ["Ga", 0.1667, 0.3333, 0.2215], ["Ga", 0.3333, 0.6667, 0.2215], ["Ga", 0.3333, 0.1667, 0.2215], ["Ga", 0.5, 0.5, 0.2215], ["Ga", 0.6667, 0.8333, 0.2215], ["Ga", 0.5, 0.0, 0.2215], ["Ga", 0.6667, 0.3333, 0.2215], ["Ga", 0.8333, 0.6667, 0.2215], ["Ga", 0.8333, 0.1667, 0.2215], ["N", 0.1667, 0.6667, 0.2352], ["N", 0.3333, 1.0, 0.2352], ["N", 0.1667, 0.1667, 0.2352], ["N", 0.3333, 0.5, 0.2352], ["N", 0.5, 0.8333, 0.2352], ["N", 0.5, 0.3333, 0.2352], ["N", 0.6667, 0.6667, 0.2352], ["N", 0.8333, 1.0, 0.2352], ["N", 0.6667, 0.1667, 0.2352], ["N", 0.8333, 0.5, 0.2352], ["N", 0.0, 0.8333, 0.2352], ["N", 1.0, 0.3333, 0.2352], ["H", 0.3333, 1.0, 0.2569], ["H", 0.1667, 0.1667, 0.2569], ["H", 0.3333, 0.5, 0.2569], ["H", 0.5, 0.8333, 0.2569], ["H", 0.6667, 0.6667, 0.2569], ["H", 0.6667, 0.1667, 0.2569], ["H", 0.8333, 0.5, 0.2569], ["H", 0.0, 0.8333, 0.2569], ["H", 1.0, 0.3333, 0.2569], ["Ga", 0.0455, 0.5307, 0.8877], ["O", 0.0504, 0.9787, 0.8619], ["O", 0.0287, 0.5526, 0.9591], ["O", 0.914, 0.8353, 0.6813], ["Ga", 0.1479, 0.6099, 0.7695], ["Ga", 0.2825, 0.4984, 0.6611], ["O", 0.1504, 0.2793, 0.8603], ["O", 0.2338, 0.499, 0.7673], ["Ga", 0.2652, 0.0168, 0.8318], ["O", 0.629, 0.2871, 0.9621], ["Ga", 0.6285, 0.878, 0.846], ["O", 0.4797, 0.4395, 0.7882], ["Ga", 0.1726, 0.5251, 0.9457], ["O", 0.495, 0.3083, 0.9079], ["O", 0.6929, 0.5438, 0.6788], ["O", 0.5036, 0.7755, 0.9088], ["O", 0.1921, 0.7281, 0.7379], ["O", 0.9313, 0.0443, 0.8021], ["O", 0.1201, 0.4599, 0.6822], ["O", 0.0226, 0.0405, 0.9623], ["Ga", 0.8747, 0.9804, 0.6605], ["Ga", 0.4497, 0.1257, 0.8965], ["Al", 0.4554, 0.8582, 0.7901], ["Ga", 0.6787, 0.6536, 0.943], ["Ga", 0.639, 0.9169, 0.7201], ["O", 0.9774, 0.9558, 0.7435], ["O", 0.4994, 0.4871, 0.6345], ["O", 0.1463, 0.1613, 0.9176], ["O", 0.5354, 0.4197, 0.848], ["O", 0.435, 0.7555, 0.8529], ["O", 0.5259, 0.4885, 0.9608], ["O", 0.2025, 0.5443, 0.9076], ["O", 0.5102, 0.2478, 0.6868], ["O", 0.3205, 0.3049, 0.6776], ["O", 0.3185, 0.1743, 0.6347], ["Ga", 0.0603, 0.032, 0.7786], ["O", 0.8636, 0.6719, 0.7426], ["O", 0.2969, 0.4665, 0.8232], ["Ga", 0.3627, 0.2513, 0.782], ["O", 0.3355, 0.6676, 0.9627], ["Ga", 0.4006, 0.5556, 0.7916], ["O", 0.1909, 0.2086, 0.7667], ["O", 0.1628, 0.8171, 0.6376], ["O", 0.4608, 0.9562, 0.7579], ["O", 0.8099, 0.2323, 0.7775], ["O", 0.6766, 0.7144, 0.7224], ["Ga", 0.0033, 0.7216, 0.9397], ["O", 0.4576, 0.952, 0.6381], ["O", 0.0477, 0.125, 0.6824], ["O", 0.5388, 0.9978, 0.7027], ["O", 0.0441, 0.681, 0.9031], ["Ga", 0.4841, 0.3149, 0.9464], ["O", 0.2788, 0.7166, 0.7982], ["O", 0.1737, 0.334, 0.6377], ["O", 0.6899, 0.2853, 0.8316], ["O", 0.9972, 0.5677, 0.7926], ["O", 0.0034, 0.4856, 0.7365], ["Ga", 0.5611, 0.4772, 0.8864], ["O", 0.2988, 0.1989, 0.8214], ["O", 0.9434, 0.4526, 0.636], ["Ga", 0.5345, 0.1487, 0.7571], ["O", 0.2629, 0.7707, 0.6876], ["Ga", 0.849, 0.3725, 0.8071], ["O", 0.6865, 0.2391, 0.7322], ["O", 0.0998, 0.9379, 0.8062], ["O", 0.4595, 0.6025, 0.6786], ["Ga", 0.8208, 0.6726, 0.7053], ["O", 0.3947, 0.1841, 0.7423], ["Ga", 0.2722, 0.7533, 0.837], ["Ga", 0.4979, 0.809, 0.9451], ["Al", 0.1755, 0.1803, 0.6546], ["O", 0.709, 0.8172, 0.6401], ["Al", 0.8098, 0.4774, 0.6575], ["O", 0.5298, 0.9784, 0.9618], ["O", 0.7595, 0.831, 0.8466], ["O", 0.9567, 0.618, 0.684], ["Ga", 0.8769, 0.6277, 0.78], ["Ga", 0.9578, 0.0669, 0.7168], ["O", 0.8711, 0.1508, 0.6409], ["Ga", 0.6337, 0.1868, 0.6941], ["Ga", 0.3656, 0.8518, 0.7225], ["O", 0.8351, 0.1714, 0.9594], ["O", 0.8543, 0.6419, 0.6349], ["O", 0.3663, 0.4227, 0.7289], ["O", 0.8361, 0.7643, 0.7919], ["Ga", 0.79, 0.8027, 0.7559], ["O", 0.1876, 0.8462, 0.8535], ["O", 0.671, 0.0524, 0.8606], ["Ga", 0.0034, 0.1717, 0.9397], ["Ga", 0.9248, 0.9024, 0.8278], ["Ga", 0.3382, 0.3542, 0.8466], ["O", 0.7447, 0.9558, 0.7536], ["O", 0.0131, 0.8775, 0.9193], ["Ga", 0.6209, 0.6383, 0.6573], ["Al", 0.1611, 0.0245, 0.9385], ["Ga", 0.8731, 0.307, 0.7417], ["O", 0.8043, 0.3225, 0.6797], ["O", 0.0309, 0.0132, 0.636], ["Ga", 0.1112, 0.8693, 0.8874], ["O", 0.883, 0.3728, 0.8878], ["Ga", 0.1824, 0.347, 0.746], ["Ga", 0.5635, 0.0974, 0.8354], ["O", 0.3232, 0.1654, 0.9607], ["O", 0.6222, 0.1394, 0.9095], ["Ga", 0.0021, 0.7722, 0.6573], ["O", 0.307, 0.6512, 0.6374], ["O", 0.1517, 0.5736, 0.8542], ["O", 0.6523, 0.3524, 0.6368], ["O", 0.6452, 0.788, 0.9609], ["Ga", 0.9583, 0.3249, 0.6604], ["O", 0.1341, 0.349, 0.9594], ["O", 0.3973, 0.9529, 0.8177], ["O", 0.9074, 0.1307, 0.9029], ["O", 0.3997, 0.4853, 0.8806], ["O", 0.7906, 0.9938, 0.6958], ["Ga", 0.5929, 0.373, 0.815], ["Ga", 0.0979, 0.6041, 0.7051], ["O", 0.694, 0.6126, 0.9072], ["Ga", 0.056, 0.1242, 0.8831], ["O", 0.952, 0.3097, 0.8245], ["Ga", 0.3777, 0.6363, 0.8864], ["Ga", 0.4829, 0.6067, 0.7181], ["O", 0.5168, 0.7345, 0.7838], ["Ga", 0.1208, 0.4044, 0.8382], ["O", 0.1513, 0.8648, 0.9614], ["O", 0.466, 0.758, 0.7254], ["O", 0.5003, 0.2035, 0.7915], ["Ga", 0.3945, 0.2806, 0.7112], ["Ga", 0.7873, 0.0612, 0.788], ["Ga", 0.7869, 0.1863, 0.8863], ["Al", 0.3131, 0.808, 0.652], ["O", 0.2754, 0.004, 0.9101], ["O", 0.7434, 0.4547, 0.7913], ["O", 0.6259, 0.9751, 0.8092], ["O", 0.4314, 0.1142, 0.8584], ["O", 0.9994, 0.2384, 0.733], ["Ga", 0.4785, 0.3176, 0.6526], ["O", 0.8363, 0.6662, 0.9611], ["Ga", 0.6669, 0.1527, 0.9468]]}, "structure_after_r2scan": {"lattice_angstrom": [[9.567, 5.524, 0.0], [-9.567, 5.524, 0.0], [0.0, 0.0, 46.901]], "sites_fractional": [["Ga", 0.9949, 0.4962, 0.5981], ["Ga", 0.166, 0.8325, 0.5974], ["Ga", 0.0038, 0.0018, 0.5971], ["Ga", 0.1679, 0.3345, 0.5971], ["Ga", 0.3324, 0.6639, 0.5979], ["Ga", 0.3306, 0.1633, 0.5963], ["Ga", 0.5008, 0.497, 0.5954], ["Ga", 0.6714, 0.8311, 0.6001], ["Ga", 0.4974, 0.9945, 0.6009], ["Ga", 0.6666, 0.3332, 0.5982], ["Ga", 0.8354, 0.6625, 0.5964], ["Ga", 0.8379, 0.165, 0.6016], ["N", 0.1643, 0.6637, 0.5847], ["N", 0.3334, 0.9976, 0.5844], ["N", 0.1668, 0.1685, 0.5832], ["N", 0.3341, 0.4999, 0.584], ["N", 0.5035, 0.8299, 0.5857], ["N", 0.4992, 0.3292, 0.5834], ["N", 0.6691, 0.6661, 0.5844], ["N", 0.8335, 0.9987, 0.5856], ["N", 0.668, 0.1632, 0.5874], ["N", 0.8313, 0.4957, 0.5829], ["N", 0.0007, 0.8334, 0.5842], ["N", 0.9993, 0.331, 0.585], ["Ga", 0.1659, 0.6659, 0.543], ["Ga", 0.3338, 0.9995, 0.543], ["Ga", 0.1667, 0.1672, 0.5423], ["Ga", 0.3329, 0.5001, 0.5425], ["Ga", 0.501, 0.8332, 0.5438], ["Ga", 0.5003, 0.3325, 0.5423], ["Ga", 0.6674, 0.6676, 0.5428], ["Ga", 0.8328, 0.0001, 0.5436], ["Ga", 0.667, 0.1657, 0.5444], ["Ga", 0.833, 0.4991, 0.5423], ["Ga", 0.0004, 0.8335, 0.5426], ["Ga", 0.9992, 0.3325, 0.5433], ["N", 0.0, 0.5, 0.5292], ["N", 0.1667, 0.8333, 0.5292], ["N", 0.0, 0.0, 0.5292], ["N", 0.1667, 0.3333, 0.5292], ["N", 0.3333, 0.6667, 0.5292], ["N", 0.3333, 0.1667, 0.5292], ["N", 0.5, 0.5, 0.5292], ["N", 0.6667, 0.8333, 0.5292], ["N", 0.5, 0.0, 0.5292], ["N", 0.6667, 0.3333, 0.5292], ["N", 0.8333, 0.6667, 0.5292], ["N", 0.8333, 0.1667, 0.5292], ["Ga", 0.0, 0.5, 0.4875], ["Ga", 0.1667, 0.8333, 0.4875], ["Ga", 0.0, 0.0, 0.4875], ["Ga", 0.1667, 0.3333, 0.4875], ["Ga", 0.3333, 0.6667, 0.4875], ["Ga", 0.3333, 0.1667, 0.4875], ["Ga", 0.5, 0.5, 0.4875], ["Ga", 0.6667, 0.8333, 0.4875], ["Ga", 0.5, 0.0, 0.4875], ["Ga", 0.6667, 0.3333, 0.4875], ["Ga", 0.8333, 0.6667, 0.4875], ["Ga", 0.8333, 0.1667, 0.4875], ["N", 0.1667, 0.6667, 0.4738], ["N", 0.3333, 1.0, 0.4738], ["N", 0.1667, 0.1667, 0.4738], ["N", 0.3333, 0.5, 0.4738], ["N", 0.5, 0.8333, 0.4738], ["N", 0.5, 0.3333, 0.4738], ["N", 0.6667, 0.6667, 0.4738], ["N", 0.8333, 1.0, 0.4738], ["N", 0.6667, 0.1667, 0.4738], ["N", 0.8333, 0.5, 0.4738], ["N", 0.0, 0.8333, 0.4738], ["N", 1.0, 0.3333, 0.4738], ["Ga", 0.1667, 0.6667, 0.4321], ["Ga", 0.3333, 1.0, 0.4321], ["Ga", 0.1667, 0.1667, 0.4321], ["Ga", 0.3333, 0.5, 0.4321], ["Ga", 0.5, 0.8333, 0.4321], ["Ga", 0.5, 0.3333, 0.4321], ["Ga", 0.6667, 0.6667, 0.4321], ["Ga", 0.8333, 1.0, 0.4321], ["Ga", 0.6667, 0.1667, 0.4321], ["Ga", 0.8333, 0.5, 0.4321], ["Ga", 0.0, 0.8333, 0.4321], ["Ga", 1.0, 0.3333, 0.4321], ["N", 0.0, 0.5, 0.4185], ["N", 0.1667, 0.8333, 0.4185], ["N", 0.0, 0.0, 0.4185], ["N", 0.1667, 0.3333, 0.4185], ["N", 0.3333, 0.6667, 0.4185], ["N", 0.3333, 0.1667, 0.4185], ["N", 0.5, 0.5, 0.4185], ["N", 0.6667, 0.8333, 0.4185], ["N", 0.5, 0.0, 0.4185], ["N", 0.6667, 0.3333, 0.4185], ["N", 0.8333, 0.6667, 0.4185], ["N", 0.8333, 0.1667, 0.4185], ["Ga", 0.0, 0.5, 0.3767], ["Ga", 0.1667, 0.8333, 0.3767], ["Ga", 0.0, 0.0, 0.3767], ["Ga", 0.1667, 0.3333, 0.3767], ["Ga", 0.3333, 0.6667, 0.3767], ["Ga", 0.3333, 0.1667, 0.3767], ["Ga", 0.5, 0.5, 0.3767], ["Ga", 0.6667, 0.8333, 0.3767], ["Ga", 0.5, 0.0, 0.3767], ["Ga", 0.6667, 0.3333, 0.3767], ["Ga", 0.8333, 0.6667, 0.3767], ["Ga", 0.8333, 0.1667, 0.3767], ["N", 0.1667, 0.6667, 0.3631], ["N", 0.3333, 1.0, 0.3631], ["N", 0.1667, 0.1667, 0.3631], ["N", 0.3333, 0.5, 0.3631], ["N", 0.5, 0.8333, 0.3631], ["N", 0.5, 0.3333, 0.3631], ["N", 0.6667, 0.6667, 0.3631], ["N", 0.8333, 1.0, 0.3631], ["N", 0.6667, 0.1667, 0.3631], ["N", 0.8333, 0.5, 0.3631], ["N", 0.0, 0.8333, 0.3631], ["N", 1.0, 0.3333, 0.3631], ["H", 0.3333, 1.0, 0.3413], ["H", 0.1667, 0.1667, 0.3413], ["H", 0.3333, 0.5, 0.3413], ["H", 0.5, 0.8333, 0.3413], ["H", 0.6667, 0.6667, 0.3413], ["H", 0.6667, 0.1667, 0.3413], ["H", 0.8333, 0.5, 0.3413], ["H", 0.0, 0.8333, 0.3413], ["H", 1.0, 0.3333, 0.3413], ["Ga", 0.0006, 0.5075, 0.998], ["Ga", 0.1667, 0.8389, 0.9989], ["Ga", 0.0008, 0.0041, 0.9999], ["Ga", 0.1632, 0.3352, 0.9987], ["Ga", 0.3327, 0.6685, 0.0023], ["Ga", 0.3295, 0.1661, 0.0001], ["Ga", 0.5013, 0.5008, 0.0006], ["Ga", 0.6676, 0.8312, 0.0005], ["Ga", 0.5006, 0.9975, 0.0011], ["Ga", 0.6637, 0.3316, 0.0011], ["Ga", 0.8357, 0.6694, 0.0005], ["Ga", 0.8353, 0.1695, 0.9998], ["N", 0.1665, 0.6719, 0.0138], ["N", 0.3357, 0.0022, 0.0133], ["N", 0.1672, 0.1723, 0.0141], ["N", 0.3328, 0.4992, 0.013], ["N", 0.5019, 0.8325, 0.0145], ["N", 0.4977, 0.3327, 0.014], ["N", 0.6677, 0.666, 0.0142], ["N", 0.8316, 0.0008, 0.0132], ["N", 0.6674, 0.1662, 0.0138], ["N", 0.8321, 0.4998, 0.0129], ["N", 0.9994, 0.837, 0.0141], ["N", 0.999, 0.3389, 0.0131], ["Ga", 0.1659, 0.6675, 0.0552], ["Ga", 0.3333, 1.0, 0.0551], ["Ga", 0.1668, 0.1679, 0.0552], ["Ga", 0.3328, 0.4988, 0.0551], ["Ga", 0.5006, 0.8333, 0.0558], ["Ga", 0.4993, 0.3329, 0.0554], ["Ga", 0.6671, 0.6666, 0.0555], ["Ga", 0.8334, 0.0002, 0.055], ["Ga", 0.6672, 0.1665, 0.0554], ["Ga", 0.8339, 0.5001, 0.0549], ["Ga", 0.0001, 0.8341, 0.0552], ["Ga", 0.0001, 0.3345, 0.0548], ["N", 0.0, 0.5, 0.069], ["N", 0.1667, 0.8333, 0.069], ["N", 0.0, 0.0, 0.069], ["N", 0.1667, 0.3333, 0.069], ["N", 0.3333, 0.6667, 0.069], ["N", 0.3333, 0.1667, 0.069], ["N", 0.5, 0.5, 0.069], ["N", 0.6667, 0.8333, 0.069], ["N", 0.5, 0.0, 0.069], ["N", 0.6667, 0.3333, 0.069], ["N", 0.8333, 0.6667, 0.069], ["N", 0.8333, 0.1667, 0.069], ["Ga", 0.0, 0.5, 0.1108], ["Ga", 0.1667, 0.8333, 0.1108], ["Ga", 0.0, 0.0, 0.1108], ["Ga", 0.1667, 0.3333, 0.1108], ["Ga", 0.3333, 0.6667, 0.1108], ["Ga", 0.3333, 0.1667, 0.1108], ["Ga", 0.5, 0.5, 0.1108], ["Ga", 0.6667, 0.8333, 0.1108], ["Ga", 0.5, 0.0, 0.1108], ["Ga", 0.6667, 0.3333, 0.1108], ["Ga", 0.8333, 0.6667, 0.1108], ["Ga", 0.8333, 0.1667, 0.1108], ["N", 0.1667, 0.6667, 0.1244], ["N", 0.3333, 1.0, 0.1244], ["N", 0.1667, 0.1667, 0.1244], ["N", 0.3333, 0.5, 0.1244], ["N", 0.5, 0.8333, 0.1244], ["N", 0.5, 0.3333, 0.1244], ["N", 0.6667, 0.6667, 0.1244], ["N", 0.8333, 1.0, 0.1244], ["N", 0.6667, 0.1667, 0.1244], ["N", 0.8333, 0.5, 0.1244], ["N", 0.0, 0.8333, 0.1244], ["N", 1.0, 0.3333, 0.1244], ["Ga", 0.1667, 0.6667, 0.1661], ["Ga", 0.3333, 1.0, 0.1661], ["Ga", 0.1667, 0.1667, 0.1661], ["Ga", 0.3333, 0.5, 0.1661], ["Ga", 0.5, 0.8333, 0.1661], ["Ga", 0.5, 0.3333, 0.1661], ["Ga", 0.6667, 0.6667, 0.1661], ["Ga", 0.8333, 1.0, 0.1661], ["Ga", 0.6667, 0.1667, 0.1661], ["Ga", 0.8333, 0.5, 0.1661], ["Ga", 0.0, 0.8333, 0.1661], ["Ga", 1.0, 0.3333, 0.1661], ["N", 0.0, 0.5, 0.1798], ["N", 0.1667, 0.8333, 0.1798], ["N", 0.0, 0.0, 0.1798], ["N", 0.1667, 0.3333, 0.1798], ["N", 0.3333, 0.6667, 0.1798], ["N", 0.3333, 0.1667, 0.1798], ["N", 0.5, 0.5, 0.1798], ["N", 0.6667, 0.8333, 0.1798], ["N", 0.5, 0.0, 0.1798], ["N", 0.6667, 0.3333, 0.1798], ["N", 0.8333, 0.6667, 0.1798], ["N", 0.8333, 0.1667, 0.1798], ["Ga", 0.0, 0.5, 0.2215], ["Ga", 0.1667, 0.8333, 0.2215], ["Ga", 0.0, 0.0, 0.2215], ["Ga", 0.1667, 0.3333, 0.2215], ["Ga", 0.3333, 0.6667, 0.2215], ["Ga", 0.3333, 0.1667, 0.2215], ["Ga", 0.5, 0.5, 0.2215], ["Ga", 0.6667, 0.8333, 0.2215], ["Ga", 0.5, 0.0, 0.2215], ["Ga", 0.6667, 0.3333, 0.2215], ["Ga", 0.8333, 0.6667, 0.2215], ["Ga", 0.8333, 0.1667, 0.2215], ["N", 0.1667, 0.6667, 0.2352], ["N", 0.3333, 1.0, 0.2352], ["N", 0.1667, 0.1667, 0.2352], ["N", 0.3333, 0.5, 0.2352], ["N", 0.5, 0.8333, 0.2352], ["N", 0.5, 0.3333, 0.2352], ["N", 0.6667, 0.6667, 0.2352], ["N", 0.8333, 1.0, 0.2352], ["N", 0.6667, 0.1667, 0.2352], ["N", 0.8333, 0.5, 0.2352], ["N", 0.0, 0.8333, 0.2352], ["N", 1.0, 0.3333, 0.2352], ["H", 0.3333, 1.0, 0.2569], ["H", 0.1667, 0.1667, 0.2569], ["H", 0.3333, 0.5, 0.2569], ["H", 0.5, 0.8333, 0.2569], ["H", 0.6667, 0.6667, 0.2569], ["H", 0.6667, 0.1667, 0.2569], ["H", 0.8333, 0.5, 0.2569], ["H", 0.0, 0.8333, 0.2569], ["H", 1.0, 0.3333, 0.2569], ["Ga", 0.0445, 0.5421, 0.8878], ["O", 0.0425, 0.9882, 0.8622], ["O", 0.0293, 0.559, 0.9594], ["O", 0.914, 0.8428, 0.6809], ["Ga", 0.149, 0.6259, 0.7693], ["Ga", 0.2848, 0.5023, 0.6617], ["O", 0.1482, 0.2911, 0.8601], ["O", 0.2375, 0.5176, 0.7671], ["Ga", 0.2671, 0.0326, 0.8313], ["O", 0.6281, 0.2909, 0.9622], ["Ga", 0.6247, 0.8925, 0.8447], ["O", 0.4816, 0.4579, 0.7884], ["Ga", 0.1726, 0.5324, 0.9455], ["O", 0.4955, 0.3198, 0.9077], ["O", 0.6936, 0.5516, 0.6792], ["O", 0.5018, 0.7875, 0.9086], ["O", 0.1942, 0.7437, 0.7378], ["O", 0.9315, 0.0605, 0.8023], ["O", 0.1222, 0.4679, 0.6823], ["O", 0.0249, 0.0511, 0.9625], ["Ga", 0.8774, 0.9879, 0.6609], ["Ga", 0.4488, 0.1368, 0.8961], ["Al", 0.4525, 0.8769, 0.7904], ["Ga", 0.6795, 0.6609, 0.943], ["Ga", 0.6428, 0.931, 0.72], ["O", 0.9847, 0.9753, 0.7439], ["O", 0.5012, 0.4954, 0.6348], ["O", 0.1455, 0.1728, 0.9174], ["O", 0.5357, 0.4357, 0.8478], ["O", 0.432, 0.7709, 0.8529], ["O", 0.5291, 0.4948, 0.9611], ["O", 0.2018, 0.5569, 0.9075], ["O", 0.5087, 0.258, 0.6872], ["O", 0.3208, 0.3185, 0.6774], ["O", 0.321, 0.1825, 0.6351], ["Ga", 0.0646, 0.0528, 0.7793], ["O", 0.874, 0.6925, 0.7423], ["O", 0.2954, 0.4809, 0.8233], ["Ga", 0.3656, 0.2701, 0.7819], ["O", 0.3366, 0.6723, 0.9628], ["Ga", 0.401, 0.5722, 0.7921], ["O", 0.1927, 0.2294, 0.7673], ["O", 0.1643, 0.8217, 0.6377], ["O", 0.4598, 0.9725, 0.7578], ["O", 0.8096, 0.2472, 0.777], ["O", 0.68, 0.7258, 0.7228], ["Ga", 0.0039, 0.7332, 0.9393], ["O", 0.4585, 0.955, 0.6381], ["O", 0.052, 0.1334, 0.6826], ["O", 0.5424, 0.0117, 0.703], ["O", 0.0419, 0.6927, 0.9025], ["Ga", 0.4863, 0.322, 0.9462], ["O", 0.2749, 0.7358, 0.7981], ["O", 0.1742, 0.3402, 0.6374], ["O", 0.6932, 0.3047, 0.8316], ["O", 0.9979, 0.5811, 0.7925], ["O", 0.0066, 0.4996, 0.7363], ["Ga", 0.558, 0.4885, 0.8862], ["O", 0.2994, 0.2144, 0.8211], ["O", 0.9449, 0.459, 0.636], ["Ga", 0.5354, 0.1654, 0.7571], ["O", 0.267, 0.7785, 0.6876], ["Ga", 0.8495, 0.388, 0.8064], ["O", 0.6867, 0.2579, 0.732], ["O", 0.1012, 0.9553, 0.8064], ["O", 0.4625, 0.6151, 0.6789], ["Ga", 0.8224, 0.6823, 0.7054], ["O", 0.396, 0.2025, 0.7426], ["Ga", 0.2689, 0.7664, 0.837], ["Ga", 0.4979, 0.8146, 0.9452], ["Al", 0.1772, 0.1889, 0.6545], ["O", 0.7113, 0.8238, 0.6401], ["Al", 0.8128, 0.4857, 0.6575], ["O", 0.5301, 0.9831, 0.9619], ["O", 0.7549, 0.8444, 0.8455], ["O", 0.9587, 0.6271, 0.6839], ["Ga", 0.8801, 0.6441, 0.7798], ["Ga", 0.9625, 0.0836, 0.717], ["O", 0.8726, 0.1579, 0.6411], ["Ga", 0.6349, 0.2002, 0.6943], ["Ga", 0.3684, 0.8648, 0.7226], ["O", 0.8339, 0.1763, 0.9596], ["O", 0.8568, 0.6482, 0.6349], ["O", 0.3671, 0.4378, 0.7286], ["O", 0.8381, 0.7796, 0.7917], ["Ga", 0.8004, 0.8213, 0.7553], ["O", 0.1868, 0.8616, 0.8532], ["O", 0.6697, 0.0668, 0.8603], ["Ga", 0.0025, 0.1805, 0.9397], ["Ga", 0.9226, 0.9166, 0.8275], ["Ga", 0.3372, 0.368, 0.8463], ["O", 0.7483, 0.9702, 0.7535], ["O", 0.0123, 0.8891, 0.9195], ["Ga", 0.6222, 0.6468, 0.6577], ["Al", 0.162, 0.0364, 0.9381], ["Ga", 0.8733, 0.3219, 0.7413], ["O", 0.8065, 0.3325, 0.6798], ["O", 0.0331, 0.021, 0.6361], ["Ga", 0.1075, 0.8818, 0.887], ["O", 0.8823, 0.3837, 0.8884], ["Ga", 0.1836, 0.3649, 0.7458], ["Ga", 0.5659, 0.1168, 0.8349], ["O", 0.3236, 0.1736, 0.9605], ["O", 0.6201, 0.1486, 0.9095], ["Ga", 0.0037, 0.78, 0.6573], ["O", 0.3076, 0.6541, 0.6374], ["O", 0.1491, 0.5863, 0.8541], ["O", 0.6544, 0.3604, 0.6369], ["O", 0.6445, 0.7932, 0.9611], ["Ga", 0.9605, 0.3331, 0.6606], ["O", 0.1337, 0.3568, 0.9595], ["O", 0.3982, 0.971, 0.8175], ["O", 0.9056, 0.1426, 0.9031], ["O", 0.3971, 0.4974, 0.8806], ["O", 0.795, 0.0046, 0.696], ["Ga", 0.596, 0.392, 0.8148], ["Ga", 0.1016, 0.6165, 0.705], ["O", 0.6921, 0.6242, 0.9068], ["Ga", 0.0535, 0.1367, 0.883], ["O", 0.9508, 0.3237, 0.824], ["Ga", 0.3762, 0.6496, 0.8859], ["Ga", 0.4865, 0.6216, 0.7184], ["O", 0.5139, 0.7533, 0.7864], ["Ga", 0.1188, 0.4166, 0.8382], ["O", 0.1516, 0.8724, 0.9614], ["O", 0.4703, 0.7727, 0.7261], ["O", 0.503, 0.2217, 0.7915], ["Ga", 0.3952, 0.2961, 0.7112], ["Ga", 0.7879, 0.0767, 0.7877], ["Ga", 0.785, 0.1974, 0.8864], ["Al", 0.3141, 0.8111, 0.6519], ["O", 0.274, 0.0156, 0.9096], ["O", 0.7442, 0.4716, 0.7905], ["O", 0.6263, 0.9959, 0.8088], ["O", 0.4326, 0.1316, 0.8581], ["O", 0.0005, 0.2537, 0.7329], ["Ga", 0.481, 0.3271, 0.6528], ["O", 0.8373, 0.6742, 0.9609], ["Ga", 0.6656, 0.1568, 0.9467]]}, "definitions": "The barrier for holes is the channel's valence edge less the insulator's, and that for electrons is the insulator's conduction edge less the channel's. By our own rule, the glass's valence edge passes over one filled level for every 20 anions, which in oxides usually puts it 0.2 to 0.7 eV under the highest, and with nitrogen can put it further. Its conduction edge passes over up to as many empty levels that are spread over fewer than ten atoms.", "run_times": ["r²SCAN and HSE06 on the channel's crystal (4 atoms): 11 s on 16 vCPUs (Intel Xeon).", "melt, quench and vibrations of the glass with PET-MAD, 6 runs (125 atoms): 2,692 to 2,818 s each on 4 vCPUs (AMD EPYC).", "r²SCAN relaxation of the glass in the DFT code, 6 runs (125 atoms): 127 to 565 s each on 16 vCPUs (AMD EPYC, Intel Xeon).", "levels of the glass in the DFT code, once with HSE06 and twice with dielectric-dependent PBE0, 6 runs (125 atoms): 370 to 1,237 s each on 16 vCPUs (AMD EPYC, Intel Xeon).", "melt and quench of the insulator on the channel with PET-MAD, 10 runs (307 atoms): 1,261 to 2,136 s each on 16 vCPUs (AMD EPYC).", "r²SCAN relaxation of the stack in the DFT code, 10 runs (397 atoms): 317 to 622 s each on 16 vCPUs (AMD EPYC, Intel Xeon)."]}